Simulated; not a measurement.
{"material": "amorphous In₆₃Sn₃₇ oxide", "family": "amorphous oxide semiconductors", "design": {"base": "Sn", "second": "In", "second_percent": 63, "third": null, "third_percent": 0, "fourth": null, "fourth_percent": 0}, "nominal_atomic_percent": {"In": 23.46, "O": 62.76, "Sn": 13.78}, "method": "One cell of this glass, which learned potentials quenched from the melt and DFT then relaxed. One cell's values scatter about the glass's. Springs kept the hot anions from pairing. So fast a quench leaves more disorder than a real glass has, and the composition may really crystallise or unmix. VASP then calculated the cells in r²SCAN+rVV10 at one k-point, without spin. A cell counts as relaxed if no force is over 0.15 eV/Å. A learned potential proposes how the ions follow a strain or a field, and directions in which it slides are pinned. That can leave one cell's modulus a fifth too high. The moduli are Voigt's averages, an upper bound. Neighbours are counted within 1.32 times the cation's usual distance to its three nearest anions, and their means are over the cations. The mean bond length averages each kind of bond's median. The formation energy is from the elements' crystals and molecules, whose runs had their own cutoff and k-meshes, with no correction. The electrons' responses are plain r²SCAN's. ε∞ is from our DFT code, by perturbation theory on a 3×3×3 mesh, with the cells as VASP had relaxed them. The ions' part of κ is VASP's, with Born charges from a finite field at one k-point. The spectrum is VASP's, of independent electrons on a 3×3×3 mesh, with the empty bands raised by HSE06's shift. Tauc's line is fitted where α is 30,000 to 200,000 per cm, and no gap is given where it ends well below the cells' lowest transitions. The index is at 633 nm, from our DFT code's ε∞, with that spectrum's dispersion.", "check_against_measurements": {"summary": "Against measurements on dense films and bulk glasses of oxides and oxynitrides, this method's mean error, and its root-mean-square error in a change, were: density 1% low and 5% (45 cases); Young's modulus 18% low and 21% (29 cases); index 1% high and 3% (34 cases); dielectric constant κ 3% low and 37% (76 cases); Tauc gap 13% low and 23% (31 cases, and 1 with no value). Over amorphous materials of all sorts, they were 1% high and 2% for 50 bond lengths, and 1% high and 13% for 53 coordination numbers. No formation energy or thermal conductivity was compared. Those cases had ε∞ from VASP's finite field at one k-point, so the index and κ with our DFT code's ε∞ haven't been compared with measurements.", "properties": {"density": {"bar": "met", "least_change_taken_as_resolved": "12%"}, "Young's modulus": {"bar": "missed, with an error in a change of 21% (23% among films), against a bar of 11% and 64% for predicting no change", "least_change_taken_as_resolved": "26%"}, "refractive index": {"bar": "missed, with an error in a change of 4.1% among films, against a bar of 3.5% and 19% for predicting no change", "least_change_taken_as_resolved": "7%"}, "dielectric constant κ": {"bar": "missed, with an error in a change of 37% (45% among films), against a bar of 15% and 90% for predicting no change", "least_change_taken_as_resolved": "57%"}, "mean bond length": {"bar": "missed, with an error in a change of 2.7% among films, against a bar of 2% and 22% for predicting no change", "least_change_taken_as_resolved": "4%"}, "mean coordination number": {"bar": "missed, with an error in a change of 13% (15% among films), against a bar of 10% and 69% for predicting no change", "least_change_taken_as_resolved": "17%"}}}, "atoms_in_the_cell": {"In": 24, "O": 64, "Sn": 14}, "density_g_per_cm3": 6.752, "youngs_modulus_gpa": 120.34, "mean_coordination": 5.711, "mean_bond_length_angstrom": 2.126, "formation_energy_ev_per_atom": -1.762, "static_dielectric_constant": 15.867, "refractive_index": 2.193, "bulk_modulus_gpa": 120.271, "shear_modulus_gpa": 45.131, "electronic_dielectric_constant": 4.478, "hse06_gap_between_levels_at_gamma_ev": 1.998, "failures": [], "structure_from_the_learned_potential": {"cubic_cell_side_angstrom": 11.029, "positions_angstrom": {"In": [[5.95, 2.27, 7.606], [4.5, 0.278, 4.077], [5.604, 8.444, 4.258], [10.107, 7.13, 7.788], [2.443, 5.904, 4.395], [4.227, 0.307, 0.182], [4.149, 10.279, 7.528], [3.883, 2.911, 2.687], [10.552, 7.145, 2.116], [1.82, 6.81, 10.521], [0.222, 9.927, 10.996], [5.011, 7.814, 10.36], [10.914, 4.022, 3.417], [0.69, 4.317, 8.238], [8.477, 8.617, 10.216], [5.193, 4.881, 5.781], [7.1, 10.178, 1.737], [10.335, 1.329, 5.581], [9.631, 1.14, 1.692], [9.494, 1.804, 9.122], [0.302, 10.021, 7.751], [3.773, 4.21, 10.037], [3.196, 8.698, 1.983], [7.827, 5.801, 4.454]], "O": [[3.733, 0.341, 9.29], [6.034, 0.233, 7.949], [10.521, 8.51, 3.707], [1.114, 6.468, 8.356], [8.022, 4.354, 10.591], [2.712, 2.29, 10.729], [2.808, 1.606, 4.378], [10.304, 3.226, 1.505], [6.026, 6.183, 0.303], [4.349, 9.83, 5.461], [2.365, 9.065, 7.934], [8.619, 7.035, 5.941], [4.141, 4.744, 3.702], [1.611, 4.774, 10.648], [0.949, 5.835, 2.895], [2.835, 0.977, 7.103], [3.97, 7.31, 3.373], [9.111, 6.984, 0.599], [2.032, 7.622, 5.543], [3.467, 0.826, 2.055], [3.461, 6.855, 0.884], [1.75, 2.967, 2.368], [9.526, 0.474, 7.605], [4.471, 4.062, 1.041], [5.02, 8.193, 8.078], [6.622, 9.041, 0.002], [6.364, 5.459, 7.623], [8.169, 6.861, 8.836], [7.955, 0.809, 2.821], [6.604, 6.185, 2.787], [10.556, 8.611, 6.386], [3.653, 9.333, 0.086], [7.932, 9.183, 8.147], [5.553, 3.089, 9.623], [8.544, 1.579, 10.893], [1.455, 4.11, 5.027], [0.848, 10.829, 5.859], [0.198, 2.771, 9.639], [8.994, 10.718, 5.28], [6.062, 0.932, 0.734], [0.562, 2.464, 6.945], [7.63, 8.669, 3.274], [9.389, 2.947, 4.507], [7.074, 1.447, 5.852], [10.84, 0.948, 3.527], [6.954, 4.076, 5.006], [9.241, 5.569, 2.931], [0.655, 0.735, 0.985], [7.932, 2.886, 8.2], [0.7, 0.18, 9.366], [4.5, 3.005, 6.295], [9.821, 5.038, 7.887], [2.62, 3.47, 8.255], [6.978, 9.16, 5.837], [9.289, 10.046, 0.749], [10.496, 8.692, 9.341], [5.505, 1.978, 3.583], [5.145, 9.791, 2.684], [2.01, 9.874, 3.27], [6.021, 6.803, 5.461], [7.278, 3.594, 1.937], [3.593, 6.366, 9.351], [1.004, 8.184, 0.856], [3.381, 5.661, 6.403]], "Sn": [[2.478, 2.684, 6.093], [8.858, 8.821, 4.838], [2.153, 1.512, 8.921], [7.683, 10.803, 6.885], [1.615, 0.861, 2.829], [7.943, 4.831, 8.655], [1.008, 9.143, 4.887], [0.98, 3.057, 0.488], [6.838, 7.577, 7.264], [7.426, 2.372, 4.031], [6.862, 2.672, 0.173], [2.942, 7.216, 7.51], [7.823, 5.552, 1.244], [4.787, 5.84, 2.011]]}}, "structure_relaxed_by_dft": {"cubic_cell_side_angstrom": 11.02, "positions_angstrom": {"In": [[5.946, 2.263, 7.598], [4.5, 0.277, 4.085], [5.603, 8.431, 4.253], [10.094, 7.129, 7.787], [2.45, 5.901, 4.388], [4.228, 0.29, 0.185], [4.144, 10.261, 7.529], [3.882, 2.905, 2.665], [10.545, 7.147, 2.119], [1.819, 6.813, 10.518], [0.224, 9.928, 10.989], [5.013, 7.802, 10.347], [10.909, 4.018, 3.422], [0.671, 4.302, 8.146], [8.47, 8.608, 10.209], [5.184, 4.874, 5.779], [7.102, 10.168, 1.736], [10.307, 1.33, 5.567], [9.613, 1.165, 1.682], [9.501, 1.803, 9.118], [0.294, 10.026, 7.743], [3.765, 4.207, 10.035], [3.188, 8.688, 1.983], [7.837, 5.783, 4.462]], "O": [[3.738, 0.343, 9.283], [6.026, 0.223, 7.943], [10.521, 8.519, 3.698], [1.103, 6.438, 8.337], [8.006, 4.355, 10.586], [2.707, 2.291, 10.73], [2.801, 1.595, 4.373], [10.287, 3.251, 1.5], [6.04, 6.186, 0.308], [4.327, 9.807, 5.456], [2.347, 9.055, 7.94], [8.618, 7.027, 5.945], [4.133, 4.733, 3.691], [1.663, 4.789, 10.71], [0.949, 5.839, 2.908], [2.82, 0.958, 7.092], [3.967, 7.305, 3.377], [9.115, 6.974, 0.592], [2.042, 7.619, 5.539], [3.463, 0.813, 2.048], [3.468, 6.836, 0.887], [1.749, 2.97, 2.368], [9.514, 0.462, 7.607], [4.53, 4.037, 1.027], [5.013, 8.187, 8.061], [6.611, 9.035, 11.017], [6.346, 5.452, 7.626], [8.154, 6.853, 8.844], [7.951, 0.8, 2.828], [6.607, 6.169, 2.796], [10.558, 8.597, 6.379], [3.637, 9.311, 0.073], [7.938, 9.167, 8.135], [5.544, 3.086, 9.605], [8.53, 1.593, 10.883], [1.444, 4.12, 5.053], [0.842, 10.834, 5.847], [0.188, 2.824, 9.627], [8.988, 10.704, 5.271], [6.065, 0.919, 0.728], [0.548, 2.446, 6.933], [7.634, 8.643, 3.265], [9.369, 2.965, 4.508], [7.057, 1.436, 5.836], [10.827, 0.989, 3.517], [6.94, 4.07, 5.01], [9.246, 5.57, 2.931], [0.65, 0.745, 0.978], [7.927, 2.877, 8.193], [0.686, 0.209, 9.36], [4.49, 2.993, 6.292], [9.79, 5.034, 7.849], [2.613, 3.466, 8.245], [6.969, 9.154, 5.827], [9.272, 10.039, 0.739], [10.502, 8.684, 9.339], [5.497, 1.973, 3.568], [5.147, 9.783, 2.682], [1.998, 9.871, 3.261], [6.016, 6.793, 5.462], [7.292, 3.579, 1.953], [3.586, 6.369, 9.34], [1.012, 8.189, 0.867], [3.374, 5.65, 6.402]], "Sn": [[2.476, 2.667, 6.083], [8.857, 8.807, 4.834], [2.162, 1.515, 8.919], [7.676, 10.79, 6.88], [1.61, 0.864, 2.822], [7.929, 4.823, 8.65], [1.02, 9.14, 4.888], [0.976, 3.075, 0.485], [6.829, 7.567, 7.257], [7.413, 2.375, 4.019], [6.836, 2.677, 0.183], [2.926, 7.204, 7.506], [7.83, 5.54, 1.253], [4.796, 5.83, 2.01]]}}, "run_times": ["r²SCAN response to a field in our DFT code, 4 runs (102 atoms): 29 to 33 s each on one H100."]}